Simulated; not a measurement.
{"formula": "CsBaFe2Cl8", "space_group": "C2/m", "property": "magnetic ground state among collinear orders", "method": {"name": "r²SCAN+U+rVV10 (U = 2.5 eV on Fe)", "program": "dft", "known_error": "On oxides and halides with a U in our tests, it told rightly whether a magnet has a net moment or is an antiferromagnet in 158 of 184, missed measured ordered moments by 0.3 μB on average, and gave an order to 10 of 11 that really have none. Its competing phases and elements may have used any of our builds. Put on one zero, their energies agreed within 0.13 meV per atom in nine of ten, but about one magnetic run in fifty ended in another state."}, "notes": ["The moments are spins alone, and a site's is that within a sphere whose radius is about 0.4 of its atom's shortest bond.", "A label such as Cl1 counts that element's sites, in the structure's order."], "caution": "Some of these results are doubtful; see the notes after them.", "values": {"magnetic_order": "ferromagnetic", "kind_of_order_is_decided_in_this_method": false, "net_moment_μB_per_formula_unit": 9.0, "magnetisation_T": 0.28, "site_moments_μB": {"Fe": 3.72, "Cl1": 0.08, "Cl2": 0.1, "Cl3": 0.09}, "spin_polarisation_at_fermi_level_percent": -100, "whole_band_gap_of_the_insulating_spin_eV": 4.95, "list_of_orders": [{"order": "parallel spins", "energy_meV_per_magnetic_atom": 0}, {"order": "spins opposed in none of the Fe–Fe pairs at 5.47 Å, all at 5.69 Å and none at 6.07 Å", "energy_meV_per_magnetic_atom": 0.8}, {"order": "spins opposed in none of the Fe–Fe pairs at 5.47 Å, none at 5.69 Å and half at 6.07 Å", "energy_meV_per_magnetic_atom": 3.3}, {"order": "spins opposed in none of the Fe–Fe pairs at 5.47 Å, all at 5.69 Å and half at 6.07 Å", "energy_meV_per_magnetic_atom": 3.9}, {"order": "spins opposed in all of the Fe–Fe pairs at 5.47 Å, none at 5.69 Å and half at 6.07 Å", "energy_meV_per_magnetic_atom": 6.4}]}, "structure": {"cell": {"a": 9.887, "b": 7.039, "c": 10.844, "beta": 94.91}, "sites": [["Cs", "2a", 0, 0, 0], ["Ba", "2c", 0, 0, 0.5], ["Fe", "4i", 0.433, 0, 0.7397], ["Cl", "4i", 0.3173, 0, 0.5472], ["Cl", "4i", 0.3351, 0, 0.9164], ["Cl", "8j", 0.0725, 0.2459, 0.734]], "relaxed_in": "r²SCAN+U+rVV10 (U = 2.5 eV on Fe)", "starting_structure": "a calculated one from the Alexandria database"}, "ground_state": {"method": "r²SCAN+U+rVV10", "program": "dft", "energy_above_hull_meV_per_atom": 114}, "notes_on_the_results": {"notes": ["By their coarse meshes of k-points, the list's energies can be several meV off.", "The polarisation is averaged over about 0.1 eV, and is negative since it favours the minority spin.", "The crystal's relaxation moved far from the starting structure.", "The magnetic order is undecided, since the lowest states are too close to rank with confidence. One of them has opposed spins and no net moment, and the values are for another.", "This is the lowest state found from 18 collinear starts. The list's distances and energies, per Fe, are from rougher runs with fewer k-points, on the structure relaxed from parallel spins. With the full k-points, and relaxed only where that promised a gain, the best other state lies 0.8 meV per Fe higher. The list leaves out further states, from +6.5 up.", "The electrons with a U may settle in several states, and this is the lowest that a search found in this cell.", "The ground state's Fermi level lies about 0.1 eV above a gap of about 1.4 eV, with 1 electron between them for every 12 atoms, and less than 0.1 eV below a gap of about 1.5 eV, with 1 hole between them for every 12 atoms. It is a half-metal, with its gap in the majority spin.", "The crystal comes out as a metal with its U, which suits insulators: a U favours moments, and an order of charges or orbitals that would open a gap can be missed."]}}